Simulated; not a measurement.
{"formula": "Na6MgF8", "space_group": "Fm-3m", "property": "band gap", "method": {"name": "HSE06, without phonons or spin–orbit coupling, but for the values that name the coupling", "program": "dft"}, "notes": ["Coordinates of k are in the reciprocal axes of the conventional cell."], "structure": {"cell": {"a": 9.148}, "sites": [["Na", "24d", 0, 0.25, 0.25], ["Mg", "4a", 0, 0, 0], ["F", "8c", 0.25, 0.25, 0.25], ["F", "24e", 0.2176, 0, 0]], "relaxed_in": "r²SCAN", "starting_structure": "a calculated one, made by putting other elements into a structure from the Materials Project or the Crystallography Open Database and relaxing it with the learned potential PET-OMat"}, "values": {"band_gap_eV": 8.74, "gap_type": "direct", "valence_top_at": "Γ", "conduction_bottom_at": "Γ", "least_direct_gap_eV": 8.74, "band_gap_with_spin_orbit_eV": 8.72}, "ground_state": {"method": "r²SCAN", "program": "dft", "energy_above_hull_meV_per_atom": 9, "band_gap_eV": 7.39, "magnetic_order": "none"}, "notes_on_the_results": {"notes": ["The valence bands are as high at a point near k = (0.16, 0.16, 0), to within 0.01 eV.", "The gap with spin–orbit coupling is HSE06's, less the 0.02 eV that the coupling takes from the gap in r²SCAN on this structure."], "on_the_method": {"known_error": "In our tests on 19 halides to which it gave over 6 eV, HSE06 was 2 eV narrower than the measured gap on average."}}, "run_times": {"this_property": ["HSE06 single point with band energies (15 atoms, 3×3×3 k-mesh, bands at 4 k-points): 13 s on 16 vCPUs (Intel Xeon).", "r²SCAN+SOC single point with band energies (15 atoms, 4×4×4 k-mesh, with a search for the band edges over many further k-points): 4 s on 16 vCPUs (AMD EPYC).", "Together these used 4.5 vCPU-minutes.", "Of these, the runs added for a study of the band edges with spin–orbit coupling (methods run: r²SCAN+SOC) used 64 vCPU-seconds.", "A calculation may also rest on runs that weren't added for it."]}}